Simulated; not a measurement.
{"material": "amorphous Hf₄₄Si₃₈Zr₁₈ oxynitride with 28% N", "family": "amorphous high-κ oxides", "design": {"base": "Hf", "second": "Zr", "second_percent": 18, "third": "Si", "third_percent": 38, "fourth": null, "fourth_percent": 0, "nitrogen": 28}, "nominal_atomic_percent": {"Hf": 15.97, "N": 17.83, "O": 45.86, "Si": 13.8, "Zr": 6.54}, "method": "The learned potential PET-MAD-S 1.6 cooled 6 melts of about 101 atoms (starting temperature 4100 to 4400 K) at 90 to 97 K/ps, with its pressure corrected to DFT's, to 45% of their starting temperature, and then to 300 K in a few ps. r²SCAN+rVV10 then relaxed each glass's atoms and volume at 0 K. Springs kept the hot anions from pairing. So fast a quench leaves more disorder than a real glass has, and the composition may really crystallise or unmix. VASP then calculated the cells in r²SCAN+rVV10 at one k-point, without spin. A cell counts as relaxed if no force is over 0.15 eV/Å. A learned potential proposes how the ions follow a strain or a field, and directions in which it slides are pinned. That can leave one cell's modulus a fifth too high. The moduli are Voigt's averages, an upper bound. Neighbours are counted within 1.32 times the cation's usual distance to its three nearest anions, and their means are over the cations. The mean bond length averages each kind of bond's median. The formation energy is from the elements' crystals and molecules, whose runs had their own cutoff and k-meshes, with no correction. The electrons' responses are plain r²SCAN's. The spectrum is of independent electrons on a finer mesh, with the empty bands raised by HSE06's shift. Tauc's line is fitted where α is 30,000 to 200,000 per cm, and no gap is given where it ends well below the cells' lowest transitions. The index is at 633 nm, from ε∞ in a finite field, with that spectrum's dispersion.", "check_against_measurements": {"summary": "Against measurements on dense films and bulk glasses of oxides and oxynitrides, this method's mean error, and its root-mean-square error in a change, were: density 1% low and 5% (45 cases); Young's modulus 18% low and 21% (29 cases); index 1% high and 3% (34 cases); dielectric constant κ 3% low and 37% (76 cases); Tauc gap 13% low and 23% (31 cases, and 1 with no value). Over amorphous materials of all sorts, they were 1% high and 2% for 50 bond lengths, and 1% high and 13% for 53 coordination numbers. No formation energy or thermal conductivity was compared.", "properties": {"density": {"bar": "met", "least_change_taken_as_resolved": "12%"}, "Young's modulus": {"bar": "missed, with an error in a change of 21% (23% among films), against a bar of 11% and 64% for predicting no change", "least_change_taken_as_resolved": "26%"}, "refractive index": {"bar": "missed, with an error in a change of 4.1% among films, against a bar of 3.5% and 19% for predicting no change", "least_change_taken_as_resolved": "7%"}, "dielectric constant κ": {"bar": "missed, with an error in a change of 37% (45% among films), against a bar of 15% and 90% for predicting no change", "least_change_taken_as_resolved": "57%"}, "Tauc gap": {"bar": "missed, with an error in a change of 23%, against a bar of 9% and 39% for predicting no change", "least_change_taken_as_resolved": "26%"}, "mean bond length": {"bar": "missed, with an error in a change of 2.7% among films, against a bar of 2% and 22% for predicting no change", "least_change_taken_as_resolved": "4%"}, "mean coordination number": {"bar": "missed, with an error in a change of 13% (15% among films), against a bar of 10% and 69% for predicting no change", "least_change_taken_as_resolved": "17%"}}}, "density_g_per_cm3": {"mean": 6.401, "standard_error": 0.064, "cells": 6}, "youngs_modulus_gpa": {"mean": 130.148, "standard_error": 4.744, "cells": 6}, "refractive_index": {"mean": 2.091, "standard_error": 0.004, "cells": 4}, "static_dielectric_constant": {"mean": 15.583, "standard_error": 0.635, "cells": 4}, "tauc_gap_ev": {"mean": 4.117, "standard_error": 0.041, "cells": 4}, "mean_coordination": {"mean": 5.227, "standard_error": 0.05, "cells": 6}, "mean_bond_length_angstrom": {"mean": 1.996, "standard_error": 0.003, "cells": 6}, "formation_energy_ev_per_atom": {"mean": -2.806, "standard_error": 0.008, "cells": 6}, "reuss_lower_bound_on_youngs_modulus_gpa": 111.109, "neighbours": {"Hf": {"N": {"number": 1.753, "median_distance_angstrom": 2.137}, "O": {"number": 4.247, "median_distance_angstrom": 2.121}}, "N": {"Hf": {"number": 1.574, "median_distance_angstrom": 2.137}, "Si": {"number": 1.259, "median_distance_angstrom": 1.714}, "Zr": {"number": 0.62, "median_distance_angstrom": 2.162}}, "O": {"Hf": {"number": 1.482, "median_distance_angstrom": 2.121}, "Si": {"number": 0.727, "median_distance_angstrom": 1.645}, "Zr": {"number": 0.586, "median_distance_angstrom": 2.132}}, "Si": {"N": {"number": 1.619, "median_distance_angstrom": 1.714}, "O": {"number": 2.405, "median_distance_angstrom": 1.645}}, "Zr": {"N": {"number": 1.718, "median_distance_angstrom": 2.162}, "O": {"number": 4.179, "median_distance_angstrom": 2.132}}}, "spectrum": {"note": "Near and below the gap it includes the defect states that so fast a quench leaves.", "photon_energy_ev": [3.1, 3.6, 4.1, 4.6, 5.1, 5.6, 6.1, 6.6, 7.1], "epsilon_2": [0.0, 0.001, 0.103, 0.274, 0.964, 1.745, 2.612, 3.253, 3.947]}, "notes_on_the_results": {"remarks": ["HSE06's highest filled and lowest empty levels at Γ, which may be a defect's, lie 3.96, 3.73, 4.41, 4.32 eV apart in the cells. It puts the six levels on each side of the gap 0.95 eV further apart, on average, than r²SCAN does.", "Tauc's line is fitted to the cells' mean r²SCAN spectrum of independent electrons, raised by that much, where α is 30,000 to 200,000 cm⁻¹. α first reaches 10,000 cm⁻¹ at 4.35 eV and 100,000 cm⁻¹ at 5.10 eV.", "The cells' own indices are 2.098, 2.083, 2.085, 2.099, and those cells' mean density is 6.425 g/cm³."]}, "run_times": ["melt and quench on the learned potential PET-MAD-S 1.6 (with VASP's single points, to correct its pressure), 6 runs (99 to 102 atoms): 5,676 to 6,120 s each on 4 vCPUs (AMD EPYC).", "r²SCAN+rVV10 relaxation in VASP, 6 runs (99 to 102 atoms): 282 to 935 s each on 16 vCPUs (AMD EPYC).", "r²SCAN response to a field in VASP, 4 runs (99 to 102 atoms): 1,862 to 3,262 s each on 16 vCPUs (AMD EPYC).", "r²SCAN+rVV10 force constants in VASP, 4 runs (99 to 102 atoms): 615 to 816 s each on 16 vCPUs (AMD EPYC).", "r²SCAN+rVV10 elastic constants in VASP, 6 runs (99 to 102 atoms): 763 to 1,568 s each on 16 vCPUs (AMD EPYC, Intel Xeon).", "HSE06 levels in VASP, 4 runs (99 to 102 atoms): 232 to 270 s each on 16 vCPUs (AMD EPYC).", "r²SCAN optical spectrum in VASP, 4 runs (99 to 102 atoms): 594 to 1,297 s each on 16 vCPUs (AMD EPYC, Intel Xeon)."]}